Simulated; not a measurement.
{"formula": "YCuMnTe3", "space_group": "Cmcm", "property": "magnetic ground state among collinear orders", "method": {"name": "r²SCAN+rVV10", "program": "dft", "known_error": "On insulators without a U in our tests, it told rightly whether a magnet has a net moment or is an antiferromagnet in 124 of 135, missed measured ordered moments by 0.4 μB on average, and gave an order to 9 of 22 that really have none. Its competing phases and elements may have used any of our builds. Put on one zero, their energies agreed within 0.13 meV per atom in nine of ten, but about one magnetic run in fifty ended in another state."}, "notes": ["The moments are spins alone, and a site's is that within a sphere whose radius is about 0.4 of its atom's shortest bond.", "A label such as Te1 counts that element's sites, in the structure's order.", "The values with spin–orbit coupling rest on a further run, with no atom moved and the spins started along c. All the others leave it out.", "The ground state's two gaps alone don't show whether spin–orbit coupling has inverted the bands.", "Without a U, the gap in r²SCAN+rVV10 of a compound with moments on an open d shell can be several times too narrow.", "With spin–orbit coupling a gap in r²SCAN+rVV10 is usually too narrow, unless the bands are inverted, so it needn't be nearer the real one than the gap without."], "caution": "Some of these results are doubtful; see the notes after them.", "values": {"magnetic_order": "antiferromagnetic", "kind_of_order_is_decided_in_this_method": true, "net_moment_μB_per_formula_unit": 0.0, "site_moments_μB": {"Cu": [0.06, -0.06], "Mn": [4.27, -4.27], "Te1": [0.03, -0.03], "Te2": [0.03, -0.03]}, "with_spin_orbit": {"sizes_of_spin_moments_μB": {"Mn": 4.26}}, "without_it_on_the_same_k_points": {"sizes_of_spin_moments_μB": {"Mn": 4.26}}, "list_of_orders": [{"order": "the ground state's order (spins opposed in none of the Mn–Mn pairs at 4.13 Å, all at 6.85 Å and all at 6.90 Å)", "energy_meV_per_magnetic_atom": -10.8}, {"order": "spins opposed in none of the Mn–Mn pairs at 4.13 Å, all at 6.85 Å and none at 6.90 Å", "energy_meV_per_magnetic_atom": -9.1}, {"order": "spins opposed in all of the Mn–Mn pairs at 4.13 Å, all at 6.85 Å and half at 6.90 Å", "energy_meV_per_magnetic_atom": -7.1}, {"order": "spins opposed in none of the Mn–Mn pairs at 4.13 Å, half at 6.85 Å and half at 6.90 Å", "energy_meV_per_magnetic_atom": -7.0}, {"order": "parallel spins", "energy_meV_per_magnetic_atom": 0}]}, "structure": {"cell": {"a": 4.131, "b": 14.502, "c": 11.302}, "sites": [["Y", "4a", 0, 0, 0], ["Cu", "4c", 0, 0.479, 0.25], ["Mn", "4c", 0, 0.8669, 0.25], ["Te", "4c", 0, 0.0857, 0.25], ["Te", "8f", 0, 0.3527, 0.0742]], "relaxed_in": "r²SCAN+rVV10", "starting_structure": "a calculated one from the Open Quantum Materials Database"}, "ground_state": {"method": "r²SCAN+rVV10", "program": "dft", "energy_above_hull_meV_per_atom": 83}, "notes_on_the_results": {"notes": ["By their coarse meshes of k-points, the list's energies can be several meV off.", "Spins are parallel out to 4.13 Å, and opposed in all of the Mn–Mn pairs at 6.84 Å and in all at 6.91 Å. The spins form alternating (001) layers, 5.7 Å apart.", "This is the lowest state found from eight collinear starts. The list's distances and energies, per Mn, are from rougher runs with fewer k-points, on the structure relaxed from parallel spins. With the two compared states relaxed and with the full k-points, this state lies 10.2 meV per Mn below parallel spins. The list leaves out further states, from −5.3 up. In the list, the state at 0 is a metal."]}}